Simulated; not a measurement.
{"formula": "C10H7Br2NO2", "space_group": "P-1", "property": "band gap under pressure", "method": {"name": "r²SCAN+rVV10, from cells of slightly less and more volume with the shape and atoms relaxed, at 0 K", "program": "dft", "known_error": "In our tests of r²SCAN on nine mostly stiff crystals without moments, the gap's dE/d ln V was on average 1.0 eV from the measured one and its dE/dP 7 meV per GPa, though a soft crystal's error per GPa can be many times that."}, "notes": ["Its molecules, chains or layers are only weakly bound to one another, so the modulus, and any slope per GPa, is rough.", "The remaining notes are on the crystal's structure and ground state.", "In a crystal of molecules, the gap in r²SCAN+rVV10 was typically 35 to 45% narrower than by G₀W₀ in our tests."], "structure": {"cell": {"a": 7.059, "b": 7.234, "c": 10.875, "alpha": 89.67, "beta": 98.34, "gamma": 112.78}, "sites": [["C", "2i", 0.0472, 0.242, 0.4842], ["C", "2i", 0.0594, 0.1883, 0.3642], ["C", "2i", 0.0899, 0.6891, 0.3525], ["C", "2i", 0.1136, 0.3329, 0.6864], ["C", "2i", 0.1154, 0.852, 0.7247], ["C", "2i", 0.1354, 0.7476, 0.4827], ["C", "2i", 0.2278, 0.6512, 0.2797], ["C", "2i", 0.2812, 0.5698, 0.0823], ["C", "2i", 0.2964, 0.8386, 0.6944], ["C", "2i", 0.309, 0.7889, 0.5739], ["H", "2i", 0.198, 0.1773, 0.3394], ["H", "2i", 0.2065, 0.3765, 0.7774], ["H", "2i", 0.189, 0.5272, 0.9902], ["H", "2i", 0.3421, 0.2975, 0.5986], ["H", "2i", 0.3278, 0.45, 0.1177], ["H", "2i", 0.4182, 0.7077, 0.0804], ["H", "2i", 0.4493, 0.7793, 0.5517], ["O", "2i", 0.1469, 0.6037, 0.1592], ["O", "2i", 0.4014, 0.6591, 0.3221], ["N", "2i", 0.1945, 0.2924, 0.5896], ["Br", "2i", 0.1042, 0.9287, 0.889], ["Br", "2i", 0.4697, 0.1185, 0.1822]], "relaxed_in": "r²SCAN+rVV10", "starting_structure": "a measured one from the Crystallography Open Database"}, "values": {"gap_slope_with_pressure_meV_per_GPa": null, "gap_slope_with_log_volume_eV": null, "least_direct_gap_slope_with_log_volume_eV": 1.7, "hydrostatic_bulk_modulus_GPa": 11.8}, "ground_state": {"method": "r²SCAN+rVV10", "program": "dft", "energy_above_hull_meV_per_atom": 273, "band_gap_eV": 3.34, "magnetic_order": "none"}, "notes_on_the_results": {"notes": ["With 2% less and more volume (steps of 0.02 in ln V), and the shape and atoms relaxed, the pressure changes by +0.26 and −0.22 GPa, which is a bulk modulus of 11.8 GPa. Each 1% of volume changes a by 0.27%, b by 0.50% and c by 0.22%, and the angles too.", "The r²SCAN+rVV10 gap changes by −32 meV when squeezed and by +23 meV when stretched. Those make no single slope, as the bottom of the conduction bands moves to another k-point when squeezed. The squeezed side alone gives a dE/d ln V of 1.61 eV and the stretched side 1.15, and neither counts as a result.", "The least direct gap changes by −35 meV when squeezed and by +33 meV when stretched, so its dE/d ln V is 1.70 eV and its dE/dP is −143.5 meV per GPa."]}, "run_times": {"this_property": ["r²SCAN+rVV10 relaxation in a fixed cell, 11 runs (44 atoms, 80 k-points): from 11 s (1 step) to 2.7 min (8 steps) on 16 vCPUs, summing to 8.9 min.", "r²SCAN+rVV10 single point with band energies, 3 runs (44 atoms, 24 k-points, bands at 37 k-points): 8 to 13 s each on 16 vCPUs (AMD EPYC), summing to 33 s.", "Together these used 2.5 vCPU-hours."]}}